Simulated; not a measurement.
{"formula": "MoPt2Ag", "space_group": "P4/mmm", "property": "relaxed structure and formation energy", "method": {"name": "r²SCAN", "program": "our DFT code", "known_error": "On alloys and other crystals with few anions or none in our tests, it missed measured formation enthalpies by 0.05 eV per atom and volumes by 1.5% on average. Its competing phases and elements may have used any of our builds. Put on one zero, their energies agreed within 0.13 meV per atom in nine of ten, but about one magnetic run in fifty ended in another state."}, "notes": ["A learned potential took the relaxation's first steps, and DFT finished it. No distortion of lower symmetry was looked for, except any that an order of spins or orbitals brings, so the crystal may be unstable against one.", "The values with spin–orbit coupling rest on a further run, with no atom moved. All the others leave it out. In our tests on six compounds, our DFT code and VASP differed by 0.01 eV per atom on average in the coupling's effect on the formation energy.", "The hull is built from a list of measured and predicted phases of these elements, in the same method. Most of those were relaxed by a learned potential and then loosely by DFT, which in a few left the potential's cell as it was.", "In our tests the cohesive energies of 22 transition metals missed by 0.4 eV per atom on average, and a compound carries its elements' errors in proportion.", "The states at the Fermi level are averaged over about 0.1 eV.", "The formation energy is relative to bcc Mo, fcc Pt and fcc Ag.", "Our list of phases has no other structure of this formula, so none was compared."], "values": {"formation_energy_eV_per_atom": -0.242, "energy_above_hull_meV_per_atom": 48, "cohesive_energy_eV_per_atom": 5.21, "band_gap_eV": 0.0, "states_at_fermi_level_per_eV_per_atom": 0.56, "unenhanced_sommerfeld_coefficient_mJ_per_K2_per_mol_of_atoms": 1.32, "density_g_per_cm3": 15.73, "volume_Å3_per_atom": 15.68, "magnetic_order": "none", "formation_energy_with_spin_orbit_eV_per_atom": -0.231, "band_gap_with_spin_orbit_eV": 0.0, "states_at_fermi_level_with_spin_orbit_per_eV_per_atom": 0.56, "dimensions_of_bonding": 3, "is_polar": false, "nearest_neighbours_Å": {"Mo–Pt": 2.72, "Ag–Ag": 2.8}, "neighbours": {"Mo": "8 Pt at 2.72 Å and 4 Mo at 2.80 Å [cuboctahedron]", "Pt": "4 Mo at 2.72 Å, 4 Pt at 2.80 Å and 4 Ag at 2.91 Å [cuboctahedron]", "Ag": "4 Ag at 2.80 Å and 8 Pt at 2.91 Å [cuboctahedron]"}, "lowest_mixture_of_other_formulas": [{"formula": "MoPt2", "space_group": "Immm", "share_of_atoms": 0.75, "formation_energy_eV_per_atom": -0.387, "structure_is_from": "the Materials Project"}, {"formula": "Ag", "share_of_atoms": 0.25}], "energy_above_that_mixture_meV_per_atom": 48}, "structure": {"cell": {"a": 2.799, "c": 8.002}, "sites": [["Mo", "1a", 0, 0, 0], ["Pt", "2h", 0.5, 0.5, 0.233], ["Ag", "1b", 0, 0, 0.5]], "relaxed_in": "r²SCAN", "before_relaxation": {"source": "a calculated one from the Alexandria database", "space_group": "P4/mmm", "cell": {"a": 2.827, "c": 8.048}, "sites": [["Mo", "1a", 0, 0, 0], ["Pt", "2h", 0.5, 0.5, 0.2323], ["Ag", "1b", 0, 0, 0.5]]}}, "notes_on_the_results": {"notes": ["No lower state came from starting with parallel or opposed spins."]}, "run_times": {"relaxation_and_ground_state": ["The learned potential PET-MAD, first guess at the structure, which DFT may not use (4 atoms): 10 s on 4 vCPUs (AMD EPYC).", "Our DFT code, r²SCAN single point, 12 runs: from 5 s (4 atoms, 486 k-points, light settings) to 23 s (8 atoms, 400 k-points, spin-polarised, light settings) on 4 vCPUs, summing to 1.8 min.", "Our DFT code, r²SCAN relaxation (4 atoms, 588 k-points, 5 steps): 14 s on 4 vCPUs (AMD EPYC).", "Our DFT code, r²SCAN relaxation (4 atoms, 3,380 k-points, 5 steps): 9 s on 16 vCPUs (AMD EPYC).", "Our DFT code, r²SCAN single point with band energies (4 atoms, 726 k-points, bands at 313 k-points): 13 s on 4 vCPUs (AMD EPYC).", "Our DFT code, r²SCAN single point with density of states (4 atoms, 2,250 k-points): 14 s on 4 vCPUs (AMD EPYC).", "Our DFT code, r²SCAN+SOC single point with density of states (4 atoms, 2,250 k-points): 23 s on 16 vCPUs (AMD EPYC).", "Together these used 19 vCPU-minutes."]}}